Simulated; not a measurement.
{"material": "amorphous Ta₂O₅ on monolayer WSe₂", "family": "amorphous insulators on monolayer channels", "design": {"channel": "WSe2", "host": "Ta", "guest": null, "share": 0.2, "nitrogen": 0}, "what": "one periodic stack of amorphous Ta₂O₅ and monolayer WSe₂, with two interfaces", "formula": "Ta34W12H8O89Se24", "method": "A stack is periodic, with one perfect trigonal prismatic sheet of 12 formula units between the two faces of a film of the insulator. The film was melted and quenched alone by the learned potential PET-MAD, with every mass set to 25 u, and four hydrogens on each face, which extra anions balance (two H₂O in an oxide). Restraints kept it within 21 Å, the anions apart, and each hydrogen on an anion near its face. That potential, with D3's dispersion, laid the sheet on the film and set the stack's height. Then r²SCAN+rVV10 relaxed its atoms for up to about eight steps at Γ, and r²SCAN at one other k-point lined up the sheet and the film's middle by the potentials at their atoms. The insulator's edges are medians over 6 cells of the glass alone, which PET-MAD quenched and r²SCAN relaxed. They are from PBE0 with 1/ε∞ of exact exchange, in one snapshot of PET-MAD's zero-point and 300 K vibrations. The sheet is cut from the 2H crystal, as r²SCAN+rVV10 relaxes that. Its edges are the free sheet's in HSE06, each moved as spin–orbit coupling moves r²SCAN's. The code is our DFT code, but for the crystal, the spin–orbit shifts and the glass's ε∞, which are VASP's.", "check_against_measurements": {"summary": "This method failed its check, against 20 barriers for holes by photoemission on MoS₂ and WS₂ of one or more layers. A change of insulator was 1.31 eV off (root mean square), where 0.5 was allowed and predicting no change gives 1.28. The values were 1.0 eV off, and the worst, one each of TiO₂ and ZnO, 2.5 eV. Three changes of channel on silica were 0.95 eV off, against 0.57. Six conduction edges by internal photoemission were from 0.4 eV too low to 1.4 eV too high. These figures are from before hydrogen was tethered to the anions in the melt. The channel's gap, which the barrier for electrons subtracts, is unchecked, as are the density, the permittivity and the bonds.", "properties": {}}, "caveats": ["The barriers rest on the dipoles of the film's faces, which the potential and the assumed amount of hydrogen set, and the standard errors leave that out. The potential feels no long-range field, and nothing keeps a film unpolarised. So a stack's barriers are for the film's middle, between faces whose own can differ by 2 eV. An insulator that is grown on a sheet may meet it quite differently, and its screening of the sheet's gap isn't included.", "A stack has a gap if r²SCAN gives it over 0.3 eV at its one k-point. The others are averaged in, and the mean is unsound if they are the majority.", "By our own rule, a cell is partly crystallised if its cations' strongest Bragg peak is over half a perfect crystal's. Glassy ones have 0.15 to 0.4 of it, and some lie between.", "The hybrid's gaps of these glasses can miss those of real films by about 2 eV either way. Silica's is 9.9 eV against a measured 8.9 (Afanas'ev and Stesmans, 2000).", "The quick quench leaves defects in some films, such as molecules of water, or silicon with under four anions."], "this_stack": {"electron_barrier_ev": 0.082, "hole_barrier_ev": 3.834, "r2scan_gap_at_one_k_point_ev": 1.295}, "mean_of_all_stacks": {"electron_barrier_ev": 0.277, "hole_barrier_ev": 3.639, "percent_with_a_gap": 100.0}, "partly_crystallised": false, "strongest_bragg_peak_of_the_cations": 0.275, "closest_pair_across_without_hydrogen": {"atoms": "Se–O", "angstrom": 2.82}, "hydrogens_on_no_anion": 0, "quench_ps": 13.8, "structure_from_learned_potential": {"lattice_angstrom": [[11.424, 0.0, 0.0], [-5.712, 9.894, 0.0], [0.0, 0.0, 27.396]], "sites_fractional": [["W", 0.1728, 0.6896, 0.0564], ["Se", 0.8379, 0.3536, 0.9962], ["Se", 0.8372, 0.3526, 0.116], ["W", 0.3392, 0.0215, 0.0562], ["Se", 0.007, 0.6913, 0.997], ["Se", 0.0058, 0.6886, 0.1174], ["W", 0.172, 0.1877, 0.0558], ["Se", 0.8398, 0.8541, 0.9952], ["Se", 0.8374, 0.8547, 0.1169], ["W", 0.3389, 0.5216, 0.0553], ["Se", 0.0054, 0.1877, 0.9948], ["Se", 0.0048, 0.1871, 0.1163], ["W", 0.5058, 0.8548, 0.0555], ["Se", 0.1706, 0.522, 0.9953], ["Se", 0.1727, 0.5216, 0.1157], ["W", 0.5055, 0.3546, 0.0558], ["Se", 0.1721, 0.0207, 0.9954], ["Se", 0.1731, 0.0229, 0.1171], ["W", 0.672, 0.6879, 0.0557], ["Se", 0.3389, 0.3545, 0.9948], ["Se", 0.3384, 0.3552, 0.1162], ["W", 0.8383, 0.0205, 0.0556], ["Se", 0.5059, 0.688, 0.9947], ["Se", 0.5049, 0.6877, 0.1162], ["W", 0.6704, 0.1858, 0.0558], ["Se", 0.3386, 0.8549, 0.9951], ["Se", 0.3401, 0.8552, 0.1169], ["W", 0.8391, 0.522, 0.0563], ["Se", 0.5052, 0.1877, 0.995], ["Se", 0.5054, 0.1883, 0.1168], ["W", 0.006, 0.8561, 0.0569], ["Se", 0.6736, 0.5214, 0.9951], ["Se", 0.6716, 0.5212, 0.1167], ["W", 0.0049, 0.3536, 0.0559], ["Se", 0.6722, 0.0209, 0.9946], ["Se", 0.6718, 0.0204, 0.1166], ["O", 0.1291, 0.056, 0.5929], ["O", 0.9783, 0.3214, 0.3385], ["Ta", 0.1071, 0.9282, 0.3152], ["Ta", 0.7958, 0.5417, 0.498], ["O", 0.1928, 0.1775, 0.6819], ["O", 0.5447, 0.7865, 0.5048], ["O", 0.4704, 0.8895, 0.6596], ["O", 0.7371, 0.2716, 0.8694], ["O", 0.151, 0.8771, 0.8141], ["Ta", 0.1368, 0.7722, 0.4301], ["O", 0.6123, 0.1691, 0.6866], ["O", 0.7382, 0.6719, 0.4925], ["O", 0.6318, 0.432, 0.5319], ["O", 0.1584, 0.9401, 0.452], ["O", 0.654, 0.4211, 0.7602], ["O", 0.8958, 0.1834, 0.4645], ["Ta", 0.5192, 0.0568, 0.6315], ["O", 0.904, 0.1809, 0.2571], ["O", 0.9916, 0.4962, 0.2086], ["O", 0.9778, 0.6553, 0.459], ["O", 0.9051, 0.5391, 0.9168], ["Ta", 0.9525, 0.1381, 0.3148], ["O", 0.8652, 0.6749, 0.6158], ["O", 0.3148, 0.0725, 0.5311], ["Ta", 0.1072, 0.5406, 0.7147], ["O", 0.8771, 0.8102, 0.797], ["O", 0.6014, 0.6512, 0.7962], ["O", 0.7067, 0.103, 0.6116], ["Ta", 0.1774, 0.0033, 0.6545], ["O", 0.9716, 0.9788, 0.3124], ["O", 0.4357, 0.3429, 0.4006], ["O", 0.095, 0.3581, 0.7232], ["O", 0.4059, 0.3096, 0.3015], ["Ta", 0.1637, 0.2531, 0.5714], ["O", 0.2345, 0.1012, 0.3475], ["Ta", 0.2852, 0.3031, 0.3554], ["O", 0.0733, 0.5614, 0.6429], ["O", 0.9134, 0.6098, 0.8053], ["O", 0.0073, 0.4497, 0.8407], ["Ta", 0.458, 0.8855, 0.5034], ["O", 0.2004, 0.3986, 0.615], ["O", 0.1407, 0.2471, 0.3062], ["O", 0.8016, 0.0594, 0.3605], ["O", 0.0272, 0.7967, 0.264], ["O", 0.5144, 0.7779, 0.7433], ["O", 0.1426, 0.1661, 0.5048], ["Ta", 0.8486, 0.4664, 0.8601], ["Ta", 0.5176, 0.7508, 0.6748], ["O", 0.6972, 0.5052, 0.8531], ["Ta", 0.1504, 0.5237, 0.3661], ["O", 0.2907, 0.618, 0.6826], ["O", 0.7226, 0.8437, 0.8597], ["O", 0.5662, 0.9701, 0.8419], ["O", 0.2859, 0.8052, 0.4746], ["O", 0.4151, 0.7154, 0.8475], ["O", 0.1508, 0.2301, 0.409], ["O", 0.1948, 0.6643, 0.5655], ["O", 0.022, 0.0986, 0.7809], ["Ta", 0.7468, 0.0792, 0.4236], ["O", 0.7326, 0.2328, 0.3957], ["Ta", 0.4718, 0.2543, 0.5401], ["O", 0.4363, 0.6781, 0.6076], ["O", 0.2393, 0.4536, 0.878], ["Ta", 0.1932, 0.5681, 0.8418], ["Ta", 0.0873, 0.2832, 0.4634], ["Ta", 0.0603, 0.1828, 0.7199], ["O", 0.907, 0.5324, 0.5476], ["O", 0.9087, 0.4283, 0.7159], ["O", 0.4673, 0.9538, 0.5646], ["O", 0.1068, 0.4347, 0.4302], ["O", 0.692, 0.4231, 0.6641], ["O", 0.9121, 0.096, 0.6803], ["O", 0.8332, 0.372, 0.2802], ["O", 0.8239, 0.6639, 0.7232], ["Ta", 0.7218, 0.3291, 0.7215], ["O", 0.028, 0.9861, 0.8755], ["O", 0.3551, 0.308, 0.5689], ["O", 0.9731, 0.1593, 0.5856], ["O", 0.5504, 0.2081, 0.5878], ["O", 0.1436, 0.5419, 0.2953], ["O", 0.735, 0.2227, 0.7734], ["O", 0.5776, 0.0161, 0.4572], ["O", 0.2876, 0.4712, 0.3593], ["O", 0.1279, 0.8273, 0.6344], ["O", 0.734, 0.4285, 0.4446], ["O", 0.2157, 0.5768, 0.7753], ["O", 0.0806, 0.9286, 0.715], ["O", 0.1939, 0.7159, 0.8724], ["Ta", 0.1285, 0.9826, 0.5158], ["Ta", 0.7494, 0.8379, 0.5028], ["O", 0.5057, 0.2199, 0.4728], ["O", 0.9753, 0.5321, 0.371], ["Ta", 0.7278, 0.1277, 0.8307], ["O", 0.4803, 0.135, 0.3669], ["O", 0.069, 0.8096, 0.543], ["O", 0.7542, 0.897, 0.5677], ["Ta", 0.0379, 0.6747, 0.5904], ["O", 0.0866, 0.8183, 0.3675], ["O", 0.8772, 0.1255, 0.86], ["O", 0.1578, 0.3789, 0.5228], ["Ta", 0.5655, 0.2914, 0.4105], ["Ta", 0.893, 0.9745, 0.8324], ["O", 0.5589, 0.1855, 0.2635], ["O", 0.0977, 0.6935, 0.732], ["O", 0.2313, 0.6988, 0.3885], ["Ta", 0.0314, 0.796, 0.767], ["Ta", 0.7356, 0.6004, 0.6644], ["O", 0.9366, 0.9308, 0.5028], ["Ta", 0.8123, 0.0289, 0.6184], ["Ta", 0.0153, 0.3947, 0.2586], ["Ta", 0.729, 0.5949, 0.7936], ["O", 0.578, 0.6131, 0.6699], ["Ta", 0.5886, 0.8144, 0.8087], ["Ta", 0.824, 0.3815, 0.3485], ["O", 0.3583, 0.0619, 0.6539], ["O", 0.6977, 0.8757, 0.6611], ["O", 0.7435, 0.9168, 0.4423], ["Ta", 0.4153, 0.1504, 0.3054], ["Ta", 0.2507, 0.581, 0.6131], ["O", 0.6744, 0.4038, 0.3523], ["O", 0.1362, 0.3747, 0.2161], ["O", 0.7456, 0.9821, 0.7851], ["O", 0.2768, 0.989, 0.2774], ["H", 0.1703, 0.3151, 0.2237], ["H", 0.0775, 0.7774, 0.2404], ["H", 0.6548, 0.2508, 0.2603], ["H", 0.9186, 0.5142, 0.2135], ["H", 0.1808, 0.7845, 0.8545], ["H", 0.4117, 0.7855, 0.8665], ["H", 0.1724, 0.3609, 0.8844], ["H", 0.09, 0.9562, 0.8644]]}, "structure_after_r2scan": {"lattice_angstrom": [[11.424, 0.0, 0.0], [-5.712, 9.894, 0.0], [0.0, 0.0, 27.396]], "sites_fractional": [["W", 0.1354, 0.7035, 0.0531], ["Se", 0.7992, 0.3668, 0.994], ["Se", 0.8022, 0.3696, 0.1149], ["W", 0.3022, 0.0369, 0.054], ["Se", 0.9685, 0.7053, 0.993], ["Se", 0.9697, 0.704, 0.1146], ["W", 0.1357, 0.2031, 0.0536], ["Se", 0.8029, 0.8705, 0.9925], ["Se", 0.8013, 0.8695, 0.1147], ["W", 0.3021, 0.5369, 0.0529], ["Se", 0.9689, 0.2033, 0.9926], ["Se", 0.9689, 0.2032, 0.1145], ["W", 0.4689, 0.8696, 0.0535], ["Se", 0.1346, 0.5363, 0.9919], ["Se", 0.1368, 0.5379, 0.1137], ["W", 0.4697, 0.3699, 0.0537], ["Se", 0.1358, 0.0366, 0.9929], ["Se", 0.1358, 0.0372, 0.1151], ["W", 0.6356, 0.7032, 0.0533], ["Se", 0.3027, 0.3693, 0.9925], ["Se", 0.3028, 0.3709, 0.1141], ["W", 0.8019, 0.0363, 0.0537], ["Se", 0.4692, 0.7036, 0.992], ["Se", 0.4684, 0.7025, 0.1142], ["W", 0.6341, 0.2015, 0.0547], ["Se", 0.3025, 0.8709, 0.9925], ["Se", 0.3019, 0.8692, 0.1145], ["W", 0.8025, 0.5369, 0.0538], ["Se", 0.4693, 0.2028, 0.993], ["Se", 0.4682, 0.2033, 0.1153], ["W", 0.969, 0.8709, 0.0541], ["Se", 0.6365, 0.5363, 0.9924], ["Se", 0.6358, 0.5371, 0.1145], ["W", 0.9692, 0.3702, 0.0536], ["Se", 0.6356, 0.0369, 0.9928], ["Se", 0.635, 0.0348, 0.1151], ["O", 0.1401, 0.0265, 0.5924], ["O", 0.9868, 0.3316, 0.3645], ["Ta", 0.1205, 0.9539, 0.3164], ["Ta", 0.8025, 0.5425, 0.4999], ["O", 0.1688, 0.1499, 0.668], ["O", 0.5405, 0.7767, 0.4998], ["O", 0.4899, 0.8701, 0.6521], ["O", 0.7475, 0.2549, 0.8651], ["O", 0.1661, 0.848, 0.811], ["Ta", 0.1304, 0.7658, 0.4267], ["O", 0.6183, 0.1514, 0.685], ["O", 0.7305, 0.6617, 0.4917], ["O", 0.6369, 0.4301, 0.5347], ["O", 0.1519, 0.9342, 0.4506], ["O", 0.6706, 0.4043, 0.7551], ["O", 0.9179, 0.2015, 0.4717], ["Ta", 0.5245, 0.039, 0.6299], ["O", 0.9276, 0.2244, 0.2684], ["O", 0.0013, 0.5395, 0.2155], ["O", 0.9745, 0.6698, 0.4624], ["O", 0.9248, 0.5288, 0.9112], ["Ta", 0.9701, 0.1692, 0.3253], ["O", 0.8731, 0.6635, 0.6092], ["O", 0.3209, 0.0834, 0.5237], ["Ta", 0.1259, 0.5269, 0.7093], ["O", 0.8891, 0.7895, 0.7926], ["O", 0.6119, 0.6331, 0.7881], ["O", 0.712, 0.0957, 0.6086], ["Ta", 0.1819, 0.9748, 0.6552], ["O", 0.991, 0.0122, 0.3165], ["O", 0.4556, 0.3488, 0.413], ["O", 0.1061, 0.3449, 0.7282], ["O", 0.4247, 0.3365, 0.3132], ["Ta", 0.1698, 0.223, 0.5896], ["O", 0.2477, 0.1208, 0.3544], ["Ta", 0.3064, 0.3167, 0.3695], ["O", 0.0853, 0.5423, 0.6343], ["O", 0.9262, 0.5893, 0.7987], ["O", 0.0192, 0.4327, 0.835], ["Ta", 0.4562, 0.8784, 0.5005], ["O", 0.181, 0.3604, 0.6314], ["O", 0.1566, 0.2764, 0.3238], ["O", 0.8146, 0.0685, 0.3674], ["O", 0.0405, 0.8312, 0.2639], ["O", 0.5145, 0.7482, 0.736], ["O", 0.1391, 0.1662, 0.5178], ["Ta", 0.8622, 0.4506, 0.856], ["Ta", 0.5151, 0.7155, 0.668], ["O", 0.7134, 0.4941, 0.8479], ["Ta", 0.1722, 0.526, 0.3772], ["O", 0.2988, 0.5962, 0.6741], ["O", 0.7279, 0.8217, 0.8524], ["O", 0.575, 0.9545, 0.8328], ["O", 0.2853, 0.8092, 0.4714], ["O", 0.4268, 0.6985, 0.841], ["O", 0.1832, 0.2571, 0.4271], ["O", 0.2066, 0.6503, 0.5584], ["O", 0.0265, 0.079, 0.775], ["Ta", 0.7672, 0.0922, 0.4308], ["O", 0.7378, 0.2347, 0.4019], ["Ta", 0.4805, 0.2515, 0.543], ["O", 0.4313, 0.6372, 0.6001], ["O", 0.2543, 0.4314, 0.8688], ["Ta", 0.2055, 0.5488, 0.8374], ["Ta", 0.1096, 0.3037, 0.4797], ["Ta", 0.0561, 0.169, 0.7163], ["O", 0.9177, 0.522, 0.5448], ["O", 0.9261, 0.4122, 0.7071], ["O", 0.4648, 0.9454, 0.5622], ["O", 0.1401, 0.4603, 0.4462], ["O", 0.7113, 0.41, 0.6584], ["O", 0.8929, 0.0943, 0.6854], ["O", 0.8644, 0.4027, 0.2955], ["O", 0.8338, 0.6477, 0.7169], ["Ta", 0.7399, 0.3159, 0.716], ["O", 0.0356, 0.966, 0.869], ["O", 0.3611, 0.2956, 0.578], ["O", 0.9731, 0.1211, 0.5929], ["O", 0.5509, 0.1955, 0.5898], ["O", 0.1545, 0.5382, 0.3055], ["O", 0.7593, 0.2127, 0.7683], ["O", 0.5912, 0.0168, 0.4603], ["O", 0.3185, 0.4911, 0.3732], ["O", 0.1303, 0.8015, 0.6352], ["O", 0.7554, 0.4305, 0.4469], ["O", 0.2288, 0.5732, 0.7705], ["O", 0.095, 0.9178, 0.7166], ["O", 0.2084, 0.6881, 0.8749], ["Ta", 0.1299, 0.9764, 0.5155], ["Ta", 0.7468, 0.8293, 0.5036], ["O", 0.5362, 0.2169, 0.4784], ["O", 0.0028, 0.562, 0.3858], ["Ta", 0.7378, 0.1132, 0.8258], ["O", 0.486, 0.1382, 0.3693], ["O", 0.0939, 0.8085, 0.5426], ["O", 0.7389, 0.8875, 0.5665], ["Ta", 0.0552, 0.6615, 0.5854], ["O", 0.0994, 0.8308, 0.3645], ["O", 0.8824, 0.1027, 0.8548], ["O", 0.182, 0.3937, 0.5432], ["Ta", 0.5787, 0.2852, 0.4156], ["Ta", 0.8994, 0.9539, 0.8274], ["O", 0.5823, 0.2226, 0.2688], ["O", 0.1083, 0.6771, 0.7239], ["O", 0.2498, 0.7066, 0.3896], ["Ta", 0.0442, 0.772, 0.7648], ["Ta", 0.7455, 0.5844, 0.6581], ["O", 0.9368, 0.9172, 0.5087], ["Ta", 0.8038, 0.0084, 0.6218], ["Ta", 0.0295, 0.4286, 0.2593], ["Ta", 0.7409, 0.5798, 0.7883], ["O", 0.5787, 0.5837, 0.664], ["Ta", 0.5959, 0.7963, 0.8005], ["Ta", 0.8505, 0.4051, 0.3637], ["O", 0.3633, 0.0372, 0.6569], ["O", 0.7061, 0.8433, 0.6592], ["O", 0.7618, 0.9275, 0.4465], ["Ta", 0.4336, 0.1777, 0.309], ["Ta", 0.2449, 0.5372, 0.6006], ["O", 0.6876, 0.4063, 0.3594], ["O", 0.142, 0.4012, 0.2172], ["O", 0.7539, 0.9599, 0.7782], ["O", 0.2899, 0.0273, 0.2783], ["H", 0.1562, 0.3392, 0.1977], ["H", 0.072, 0.8177, 0.233], ["H", 0.6785, 0.2876, 0.2708], ["H", 0.9224, 0.5495, 0.2156], ["H", 0.1994, 0.7605, 0.859], ["H", 0.4269, 0.764, 0.8637], ["H", 0.1891, 0.339, 0.8766], ["H", 0.1049, 0.9424, 0.8629]]}, "definitions": "The barrier for holes is the channel's valence edge less the insulator's, and that for electrons is the insulator's conduction edge less the channel's. By our own rule, the glass's valence edge passes over one filled level for every 20 anions, which in oxides usually puts it 0.2 to 0.7 eV under the highest, and with nitrogen can put it further. Its conduction edge passes over up to as many empty levels that are spread over fewer than ten atoms.", "run_times": ["r²SCAN and HSE06 on the channel in our DFT code, 2 runs (3 to 12 atoms): 24 to 45 s each on 16 vCPUs (AMD EPYC, Intel Xeon).", "melt, quench and vibrations of the glass with PET-MAD, 6 runs (98 atoms): 900 to 1,981 s each on 4 vCPUs (AMD EPYC, Intel Xeon).", "r²SCAN relaxation of the glass in our DFT code, 6 runs (98 atoms): 135 to 507 s each on 16 vCPUs (AMD EPYC, Intel Xeon).", "levels of the glass in our DFT code, once with HSE06 and twice with dielectric-dependent PBE0, 6 runs (98 atoms): 205 to 414 s each on 16 vCPUs (AMD EPYC).", "melt and quench of the film with PET-MAD, 16 runs (131 atoms): 1,099 to 2,170 s each on 4 vCPUs (AMD EPYC, Intel Xeon).", "relaxation of the sheet on the film with PET-MAD and D3, 16 runs (167 atoms): 365 to 688 s each on 4 vCPUs (AMD EPYC).", "r²SCAN+rVV10 relaxation of the stack in our DFT code, 16 runs (167 atoms): 73 to 326 s each on 16 vCPUs (AMD EPYC, Intel Xeon)."]}